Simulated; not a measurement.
{"formula": "CoPtP", "space_group": "P4/nmm", "property": "band gap", "method": {"name": "HSE06, without phonons or spin–orbit coupling, but for the values that name the coupling", "program": "dft", "known_error": "In our tests HSE06 closed several narrow gaps, of up to 0.3 eV, and an optical one of 0.75 eV. A zero can also be false where the real crystal has a lower symmetry."}, "notes": ["The remaining notes are on the crystal's structure and ground state.", "r²SCAN puts the magnetic metals Cr, Fe and Co too low in energy beside many of their compounds, so one that has been made can seem unstable, most of all where that element is among its competing phases."], "values": {"band_gap_eV": 0.0, "band_gap_with_spin_orbit_eV": 0.0}, "structure": {"origin_choice": 2, "cell": {"a": 3.622, "c": 5.734}, "sites": [["Co", "2a", 0.75, 0.25, 0], ["Pt", "2c", 0.25, 0.25, 0.3867], ["P", "2c", 0.25, 0.25, 0.7826]], "relaxed_in": "r²SCAN", "starting_structure": "a calculated one from the Alexandria database"}, "ground_state": {"method": "r²SCAN", "program": "dft", "energy_above_hull_meV_per_atom": 50, "band_gap_eV": 0.0, "band_gap_with_spin_orbit_eV": 0.0, "magnetic_order": "none"}, "notes_on_the_results": {"notes": ["When HSE06 is made self-consistent with spin–orbit coupling, there is still no gap."]}, "run_times": {"this_property": ["HSE06 single point with band energies (6 atoms, 216 k-points, bands at 7 k-points): 14 s on 16 vCPUs (AMD EPYC).", "r²SCAN+SOC single point with band energies (6 atoms, 384 k-points, with a search for the band edges over many further k-points): 7 s on 16 vCPUs (AMD EPYC).", "HSE06+SOC single point with band energies (6 atoms, 216 k-points, bands at 2 k-points): 70 s on 16 vCPUs (AMD EPYC).", "Together these used 24 vCPU-minutes."]}}